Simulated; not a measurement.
{"formula": "SrCo3Si7", "space_group": "R-3c", "property": "orbital make-up of the electronic states", "method": {"name": "r²SCAN, with Löwdin's projections of the states", "program": "our DFT code", "known_error": "In our tests on 61 crystals, our DFT code and VASP agreed within 0.05 eV on a centre and 1 point on a share nine times in ten, but another choice of orbitals often changes a share by 10 to 60% of itself, and typically moves a centre by 0.1 eV, or by 0.3 for an early metal's d and 0.7 for a metal's p."}, "notes": ["Our DFT code projects the states on free atoms' orbitals, made orthogonal by Löwdin's method, and our own script averages over energy, so counts and shares are approximate.", "A shell's centre is the mean energy of the middle 80% of its filled states, over all its element's atoms, and its marks are the means around their 10% and 90% points. Its count includes its share of the bonds, so a formally empty shell has one too.", "Energies are from the Fermi level, and states are counted down to −12 eV, or −17 for Si 3p. A shell may have gaps between its marks, so its centre is a mean and needn't be a level. Weight in a distant band can pull a mark far out, and the centre too.", "Densities of states are of both spins, and are converged to about 5%, except beside narrow peaks and in dips. Those at the Fermi level are averaged over about 0.1 eV, so beside a steep edge they take in its tail.", "The rest of the states lies in shells that aren't named, such as most elements' outer s, or in no orbital, as between the atoms. Most metals' empty p shells aren't projected on, so their neighbours' counts and shares take in part of that weight.", "The empty d shell of Sr is projected on for the shares, and not for the counts.", "The d shell of Sr is wide enough to take in part of the neighbours' states, so its weight at the Fermi level can be too high.", "The remaining notes are on the crystal's structure and ground state.", "r²SCAN puts the magnetic metals Cr, Fe and Co too low in energy beside many of their compounds, so one that has been made can seem unstable, most of all where that element is among its competing phases."], "structure": {"cell": {"a": 7.378, "c": 19.224}, "sites": [["Sr", "6b", 0, 0, 0], ["Co", "18e", 0.3173, 0, 0.25], ["Si", "6a", 0, 0, 0.25], ["Si", "36f", 0.0112, 0.2065, 0.1377]], "relaxed_in": "r²SCAN", "starting_structure": "a guess, made by putting other elements into a known structure and scaling its cell"}, "values": {"filled_shells": {"Co 3d": {"electrons_per_atom": 8.1, "centre_eV": -1.82, "lower_mark_eV": -3.8, "upper_mark_eV": -0.7}, "Si 3p": {"electrons_per_atom": 2.8, "centre_eV": -4.27, "lower_mark_eV": -9.8, "upper_mark_eV": -1.0}}, "states_at_the_fermi_level_per_eV_per_atom": 0.24, "mean_states_per_eV_per_atom_in_ranges_from_the_fermi_level": {"−1.5 to 0 eV": 0.89, "−0.3 to 0 eV": 0.41, "0 to 0.3 eV": 0.16, "0 to 1.5 eV": 0.23}, "shares_at_the_fermi_level_percent": {"Si 3p": 39, "Co 3d": 37, "Sr 4d": 5, "the rest": 18}, "states_at_the_fermi_level_per_eV_per_atom_of_its_element": {"Sr 4d": 0.14, "Co 3d": 0.33, "Si 3p": 0.15}}, "ground_state": {"method": "r²SCAN", "program": "our DFT code", "energy_above_hull_meV_per_atom": 175, "magnetic_order": "none"}, "notes_on_the_results": {"notes": ["Within 1.5 eV of the Fermi level the density of states, per eV and atom and averaged over about 0.1 eV, is highest (1.44) at −1.40 eV. It stays above half of that from −2.78 to −0.68 eV, which reaches beyond those 1.5 eV. Within 1.5 eV of the Fermi level it is lowest (0.060) at +0.55 eV."]}, "run_times": {"this_property": ["Our DFT code, r²SCAN single point with density of states, 2 runs (22 atoms, 6×6×6 k-mesh, 11×11×11 k-mesh for the density of states): 33 s each on 16 vCPUs (AMD EPYC).", "Of these, the runs added for the analysis of the shells (methods run: r²SCAN) used 8.8 vCPU-minutes.", "Of these, the runs added for the analysis of the Fermi level (methods run: r²SCAN) used 8.8 vCPU-minutes.", "A calculation may also rest on runs that weren't added for it."]}}